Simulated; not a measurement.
{"formula": "BaSrYNbO6", "space_group": "P222", "property": "spin–orbit splittings at the band edges", "method": {"name": "r²SCAN with spin–orbit coupling", "program": "dft", "known_error": "In our tests on 11 semiconductors with no atom heavier than tellurium, r²SCAN's split-off energies were typically 5% under the measured ones (in Carrier and Wei, arXiv:cond-mat/0403409), while its gaps are usually too narrow, and its spin splittings have had only one test against measurement (Sakano et al., arXiv:1205.3005)."}, "notes": ["The bands, and so the gap, were made self-consistent with spin–orbit coupling, with no atom moved.", "The remaining notes are on the crystal's structure and ground state.", "In a wide-gap oxide of Ti, V, Nb, Ta, Mo or W, the gap in r²SCAN is typically 0 to 15% below the measured edge of absorption, by our tests."], "values": {"r²SCAN_gap_without_the_coupling_eV": 3.59, "r²SCAN_gap_with_the_coupling_eV": 3.58, "valence_top_at": "Γ", "conduction_bottom_at": "Γ", "valence_spin_splitting_meV": 0, "valence_spin_splitting_coefficient_α_eV_Å": "under 0.05", "conduction_spin_splitting_meV": 0, "conduction_spin_splitting_coefficient_α_eV_Å": "under 0.05"}, "structure": {"cell": {"a": 8.38, "b": 8.38, "c": 8.344}, "sites": [["Ba", "1a", 0, 0, 0], ["Ba", "1b", 0.5, 0, 0], ["Ba", "1d", 0, 0, 0.5], ["Ba", "1h", 0.5, 0.5, 0.5], ["Sr", "1c", 0, 0.5, 0], ["Sr", "1e", 0.5, 0.5, 0], ["Sr", "1f", 0.5, 0, 0.5], ["Sr", "1g", 0, 0.5, 0.5], ["Y", "4u", 0.2507, 0.2516, 0.2505], ["Nb", "4u", 0.2497, 0.254, 0.7486], ["O", "4u", 0.0141, 0.2406, 0.7199], ["O", "4u", 0.2309, 0.4868, 0.7115], ["O", "4u", 0.2188, 0.2834, 0.9853], ["O", "4u", 0.2608, 0.0158, 0.7763], ["O", "4u", 0.2878, 0.2194, 0.515], ["O", "4u", 0.485, 0.2758, 0.7845]], "relaxed_in": "r²SCAN", "starting_structure": "a calculated one from the Materials Project"}, "ground_state": {"method": "r²SCAN", "program": "dft", "energy_above_hull_meV_per_atom": 14, "magnetic_order": "none"}, "notes_on_the_results": {"notes": ["Without the coupling, neither edge is a threefold level that lies clear of the other bands, so no split-off energy is given.", "Spins at the valence edge: the band's two branches lie within 1 meV of each other. Near Γ they have no splitting that is linear in k, or one with a coefficient under 0.05 eV Å.", "Spins at the conduction edge: the band's two branches lie within 1 meV of each other. Near Γ they have no splitting that is linear in k, or one with a coefficient under 0.05 eV Å. The fit gives about 0.012, which is too small to be resolved here."]}, "run_times": {"this_property": ["r²SCAN+SOC single point with band energies (40 atoms, 3×3×3 k-mesh, with a search for the band edges over many further k-points): 4.4 min on 16 vCPUs (AMD EPYC)."]}}